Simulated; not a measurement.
{"formula": "BaCrWO6", "space_group": "C2", "property": "band gap", "method": {"name": "HSE06, without phonons or spin–orbit coupling, but for the values that name the coupling", "program": "dft", "known_error": "In our tests on 44 magnetic insulators of 3d metals, HSE06 missed the measured gap, mostly an edge of absorption, by 0.7 eV on average, and was usually too wide."}, "notes": ["The least direct gap is taken within one spin.", "Excitations within a partly filled d shell can absorb light far below this gap.", "That is with the moments along c, and is only an estimate, since a magnet's band edges may be other states in the two methods.", "Coordinates of k are in the reciprocal axes of the conventional cell.", "The remaining notes are on the crystal's structure and ground state.", "r²SCAN+U can choose the wrong magnetic order, or give one to a crystal that really has none."], "caution": "The crystal's structure or ground state is in some doubt; see the notes after the results.", "values": {"band_gap_eV": 2.71, "gap_type": "indirect, but nearly direct", "valence_top_at": "zone-boundary point k = (0.5, 0.5, 0)", "conduction_bottom_at": "zone-boundary point k = (0.5, 0.5, −0.5)", "least_direct_gap_eV": 2.74, "least_direct_gap_at": "zone-boundary point k = (0.5, 0.5, −0.5)", "band_gap_with_spin_orbit_eV": 2.7, "sizes_of_the_largest_moments_within_atomic_spheres_μB": {"Cr": 1.71}}, "structure": {"cell": {"a": 5.071, "b": 9.101, "c": 5.675, "beta": 91.91}, "sites": [["Ba", "2a", 0, 0, 0], ["Cr", "2b", 0, 0.3421, 0.5], ["W", "2b", 0, 0.6665, 0.5], ["O", "4c", 0.1067, 0.5013, 0.3127], ["O", "4c", 0.2029, 0.2045, 0.3014], ["O", "4c", 0.2052, 0.7966, 0.3066]], "relaxed_in": "r²SCAN+U (U = 1 eV on Cr and 3 eV on W)", "starting_structure": "a calculated one from the Alexandria database"}, "ground_state": {"method": "r²SCAN+U", "program": "dft", "energy_above_hull_meV_per_atom": 87, "band_gap_eV": 1.12, "band_gap_with_spin_orbit_eV": 1.11, "magnetic_order": "ferromagnetic", "kind_of_order_is_decided_in_this_method": false}, "notes_on_the_results": {"notes": ["Both edges belong to the majority spin.", "The gap with spin–orbit coupling is HSE06's, less the 0.01 eV that the coupling takes from the gap in r²SCAN+U on this structure.", "The remaining notes are on the crystal's structure and ground state.", "The magnetic order is undecided, since the lowest states are too close to rank with confidence."]}, "run_times": {"this_property": ["HSE06 single point with band energies (9 atoms, 4×4×4 k-mesh, bands at 4 k-points, spin-polarised): 40 s on 16 vCPUs (AMD EPYC)."]}}